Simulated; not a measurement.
{"formula": "C15H8Br2O3", "space_group": "P-1", "property": "Bader charges", "method": {"name": "r²SCAN+rVV10, with Bader's analysis of the density", "program": "our DFT code", "known_error": "In our tests on over 100 crystals, our DFT code's and VASP's mean charges of an element differed by 0.01 e in the median, and by about 0.3 e at most, in perchlorates, where our DFT code's match a calculation with all the electrons."}, "notes": ["Sites are numbered by element in the order of the structure's list, and are given only where an element's atoms differ by 0.05 e or more.", "A Bader charge is not an oxidation state: in a salt it's usually smaller, and in an alloy it also counts how the atoms share the space.", "Our own script averages the atoms' charges, and gives any maximum of the density on a bond between two like atoms of a non-metal or metalloid to those atoms.", "The remaining notes are on the crystal's structure and ground state.", "In a crystal of molecules, the gap in r²SCAN+rVV10 was typically 35 to 45% narrower than by G₀W₀ in our tests."], "values": {"mean_charges_e": {"C": 0.16, "H": 0.16, "O": -1.18, "Br": -0.09}, "charges_of_unlike_sites_e": {"C1": 0.02, "C2": -0.13, "C3": -0.03, "C4": 0.03, "C5": 0.02, "C6": 0.48, "C7": 0.02, "C8": -0.03, "C9": -0.1, "C10": -0.02, "C11": 0.45, "C12": 0.02, "C13": 0.94, "C14": 0.05, "C15": 0.69, "H1": 0.1, "H2": 0.09, "H3": 0.1, "H4": 0.09, "H5": 0.08, "H6": 0.1, "H7": 0.09, "H8": 0.65, "O1": -1.15, "O2": -1.19, "O3": -1.21}, "mean_basin_volumes_Å3": {"C": 9.7, "H": 6.0, "O": 16.0, "Br": 38.2}}, "structure": {"cell": {"a": 6.762, "b": 6.786, "c": 14.703, "alpha": 91.71, "beta": 101.79, "gamma": 99.02}, "sites": [["C", "2i", 0.1834, 0.1609, 0.3424], ["C", "2i", 0.2099, 0.2343, 0.2579], ["C", "2i", 0.2065, 0.2953, 0.4184], ["C", "2i", 0.1981, 0.3236, 0.7695], ["C", "2i", 0.213, 0.392, 0.8609], ["C", "2i", 0.229, 0.4671, 0.7066], ["C", "2i", 0.2606, 0.4374, 0.2472], ["C", "2i", 0.2572, 0.501, 0.4097], ["C", "2i", 0.2587, 0.5973, 0.8867], ["C", "2i", 0.2845, 0.5697, 0.3234], ["C", "2i", 0.2694, 0.616, 0.5798], ["C", "2i", 0.2756, 0.6725, 0.7326], ["C", "2i", 0.2862, 0.6545, 0.4866], ["C", "2i", 0.2913, 0.7412, 0.8247], ["C", "2i", 0.3027, 0.7666, 0.6499], ["H", "2i", 0.15, 0.0021, 0.3505], ["H", "2i", 0.165, 0.1658, 0.7483], ["H", "2i", 0.1865, 0.238, 0.4844], ["H", "2i", 0.1902, 0.2866, 0.9132], ["H", "2i", 0.2825, 0.4897, 0.1805], ["H", "2i", 0.3272, 0.7287, 0.3174], ["H", "2i", 0.3292, 0.8987, 0.8464], ["H", "2i", 0.3685, 0.9692, 0.5753], ["O", "2i", 0.2232, 0.4304, 0.6146], ["O", "2i", 0.3315, 0.8358, 0.4716], ["O", "2i", 0.3524, 0.9601, 0.6413], ["Br", "2i", 0.1808, 0.0543, 0.153], ["Br", "2i", 0.2805, 0.6815, 0.0132]], "relaxed_in": "r²SCAN+rVV10", "starting_structure": "a measured one from the Crystallography Open Database"}, "ground_state": {"method": "r²SCAN+rVV10", "program": "our DFT code", "energy_above_hull_meV_per_atom": 283, "magnetic_order": "none"}, "notes_on_the_results": {"notes": ["The basins leave out 3% of the cell, where the density is under 0.001 electrons per bohr³.", "The remaining notes are on the crystal's structure and ground state.", "Its volume ends 7% smaller than in the measured structure from which it began. The calculation leaves out thermal and zero-point expansion."]}, "run_times": {"this_property": ["Our DFT code, r²SCAN+rVV10 single point with Bader charges (56 atoms, 72 k-points): 45 s on 16 vCPUs (AMD EPYC)."]}}